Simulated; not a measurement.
{"formula": "Ti3AlC", "space_group": "Pm-3m", "property": "surface energy and work function", "of": {"face": "(1 1 1)", "termination": "half a plane of C, with Ti3Al at 1.20 Å beneath it as cut"}, "method": {"name": "r²SCAN on a slab", "program": "dft", "known_error": "In our r²SCAN tests, work functions were 0.2 eV too low on average and up to 0.7 (37 faces of 16 crystals), and five elements' mean surface energies within 21% of measurement; compounds' are untested."}, "notes": ["The surface stress is rough: in our test on one face of a metal, it went from 0.8 to 1.9 N/m with the mesh and the thickness.", "The cut leaves half of one plane on each side, and a face that ends in a whole plane can have very different values.", "The cut breaks 19.9 Ti–Al (2.95 Å), 19.9 Ti–Ti (2.95 Å) and 10.0 Ti–C (2.08 Å) bonds per nm², for the two new faces together.", "The slab is bare and stoichiometric. A learned potential (PET-OMat) chose its cut and starting positions, from which r²SCAN relaxed it. A reconstruction may have been missed, and no other thickness was tried."], "values": {"surface_energy_J_per_m2": 2.67, "work_function_eV": 4.69, "tensile_surface_stress_averaged_over_directions_N_per_m": 1.5, "outer_atoms_move_out_from_slab_middle_A": {"C": -0.23}}, "structure": {"cell": {"a": 4.167}, "sites": [["Ti", "3c", 0, 0.5, 0.5], ["Al", "1a", 0, 0, 0], ["C", "1b", 0.5, 0.5, 0.5]], "relaxed_in": "r²SCAN", "starting_structure": "a calculated one from the Materials Project", "slab": {"atoms": 60, "thickness_A": 14.4, "surface_cell": {"a": 5.89, "b": 10.21, "gamma": 90.0}}}, "ground_state": {"method": "r²SCAN", "program": "dft", "energy_above_hull_meV_per_atom": 0, "magnetic_order": "none"}, "notes_on_the_results": {"notes": ["Another cut of this face gives 2.68 J/m², as the mean of its two sides."]}, "run_times": {"this_property": ["The learned potential PET-OMat, screening and relaxations of candidate slabs, 3 runs (at most 112 atoms): from 33 s (1 face) to 2.0 min (7 faces) on 16 vCPUs (AMD EPYC), summing to 3.3 min.", "r²SCAN relaxation in a fixed cell, 5 runs (cell with vacuum): from 25 s (20 atoms, 81 k-points, 4 steps) to 13 min (60 atoms, 28 k-points, 6 steps) on 16 vCPUs, summing to 20 min.", "r²SCAN single point, 6 runs: from 34 s (20 atoms, 169 k-points, cell with vacuum) to 88 s (60 atoms, 60 k-points, cell with vacuum) on 16 vCPUs, summing to 5.6 min.", "r²SCAN single point, 3 runs (5 atoms): from 20 s (2,704 k-points) to 41 s (2,860 k-points) on 4 vCPUs (Intel Xeon), summing to 89 s.", "Together these used 7.7 vCPU-hours.", "These runs were for 5 cuts of its faces together."]}}